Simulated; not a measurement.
{"formula": "Na2HI", "space_group": "P4/nmm", "property": "orbital make-up of the electronic states", "method": {"name": "r²SCAN, with Löwdin's projections of the states", "program": "our DFT code", "known_error": "In our tests on 61 crystals, our DFT code and VASP agreed within 0.05 eV on a centre and 1 point on a share nine times in ten, but another choice of orbitals often changes a share by 10 to 60% of itself, and typically moves a centre by 0.1 eV, or by 0.3 for an early metal's d and 0.7 for a metal's p."}, "notes": ["Our DFT code projects the states on free atoms' orbitals, made orthogonal by Löwdin's method, and our own script averages over energy, so counts and shares are approximate.", "A shell's centre is the mean energy of the middle 80% of its filled states, over all its element's atoms, and its marks are the means around their 10% and 90% points. Its count includes its share of the bonds, so a formally empty shell has one too.", "Energies are from the valence-band top, and states are counted down to −12 eV, or −17 for I 5p. A shell may have gaps between its marks, so its centre is a mean and needn't be a level. Weight in a distant band can pull a mark far out, and the centre too.", "The shares of the highest filled and the lowest empty state are means over any states that are degenerate with them. Those within 0.3 eV can differ, since a flatter band nearby can outweigh that state.", "These states are calculated without spin–orbit coupling, which would split I 5p.", "The remaining notes are on the crystal's structure and ground state.", "The gap in r²SCAN is typically 20 to 30% too narrow, by our tests."], "caution": "Some of these results are doubtful; see the notes after them.", "structure": {"origin_choice": 2, "cell": {"a": 4.532, "c": 9.167}, "sites": [["Na", "2a", 0.75, 0.25, 0], ["Na", "2c", 0.25, 0.25, 0.3257], ["H", "2c", 0.25, 0.25, 0.0761], ["I", "2c", 0.25, 0.25, 0.6783]], "relaxed_in": "r²SCAN", "starting_structure": "a calculated one from the Alexandria database"}, "values": {"filled_shells": {"H 1s": {"electrons_per_atom": 1.6, "centre_eV": -0.55, "lower_mark_eV": -2.1, "upper_mark_eV": -0.1}, "I 5p": {"electrons_per_atom": 5.7, "centre_eV": -1.48, "lower_mark_eV": -2.4, "upper_mark_eV": -0.6}}, "shares_within_0.3_eV_of_the_valence_band_top_percent": {"H 1s": 70, "I 5p": 25, "the rest": 5}, "shares_within_0.3_eV_of_the_conduction_band_bottom_percent": {"I 5p": 3, "H 1s": 2, "the rest": 95}, "shares_of_the_highest_filled_state_percent": {"H 1s": 79, "I 5p": 17, "the rest": 4}, "shares_of_the_lowest_empty_state_percent": {"I 5p": 2, "the rest": 98}}, "ground_state": {"method": "r²SCAN", "program": "our DFT code", "energy_above_hull_meV_per_atom": 17, "magnetic_order": "none"}, "notes_on_the_results": {"notes": ["The rest of the states lies in shells that aren't named, such as most elements' outer s, or in no orbital, as between the atoms. At the conduction-band bottom it is so large that the named shells are a poor description. Most metals' empty p shells aren't projected on, so their neighbours' counts and shares take in part of that weight."]}, "run_times": {"this_property": ["Our DFT code, r²SCAN single point with density of states (8 atoms, 108 k-points, 864-point k-mesh for the density of states): 22 s on 16 vCPUs (Intel Xeon)."]}}